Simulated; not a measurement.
{"formula": "K2Mg(CO3)2", "space_group": "R-3m", "property": "orbital make-up of the electronic states", "method": {"name": "r²SCAN, with Löwdin's projections of the states", "program": "our DFT code", "known_error": "In our tests on 61 crystals, our DFT code and VASP agreed within 0.05 eV on a centre and 1 point on a share nine times in ten, but another choice of orbitals often changes a share by 10 to 60% of itself, and typically moves a centre by 0.1 eV, or by 0.3 for an early metal's d and 0.7 for a metal's p."}, "notes": ["Our DFT code projects the states on free atoms' orbitals, made orthogonal by Löwdin's method, and our own script averages over energy, so counts and shares are approximate.", "A shell's centre is the mean energy of the middle 80% of its filled states, over all its element's atoms, and its marks are the means around their 10% and 90% points. Its count includes its share of the bonds, so a formally empty shell has one too.", "What a shell has below the lowest energy that is counted, as in the 2s bands of N, O and F, is left out, so its count can be short.", "Energies are from the valence-band top, and states are counted down to −12 eV, or −17 for K 3p. A shell may have gaps between its marks, so its centre is a mean and needn't be a level. Weight in a distant band can pull a mark far out, and the centre too.", "The shares of the highest filled and the lowest empty state are means over any states that are degenerate with them. Those within 0.3 eV can differ, since a flatter band nearby can outweigh that state.", "The rest of the states lies in shells that aren't named, such as most elements' outer s, or in no orbital, as between the atoms. Most metals' empty p shells aren't projected on, so their neighbours' counts and shares take in part of that weight.", "The remaining notes are on the crystal's structure and ground state.", "The gap in r²SCAN is typically 20 to 30% too narrow, by our tests."], "values": {"filled_shells": {"K 3p": {"electrons_per_atom": 6.0, "centre_eV": -11.98, "lower_mark_eV": -12.2, "upper_mark_eV": -11.7}, "C 2p": {"electrons_per_atom": 1.4, "centre_eV": -6.27, "lower_mark_eV": -6.9, "upper_mark_eV": -5.7}, "O 2p": {"electrons_per_atom": 4.9, "centre_eV": -3.38, "lower_mark_eV": -7.5, "upper_mark_eV": -0.9}}, "shares_within_0.3_eV_of_the_valence_band_top_percent": {"O 2p": 99, "the rest": 1}, "shares_within_0.3_eV_of_the_conduction_band_bottom_percent": {"C 2p": 50, "O 2p": 31, "the rest": 19}, "shares_of_the_highest_filled_state_percent": {"O 2p": 100}, "shares_of_the_lowest_empty_state_percent": {"C 2p": 49, "O 2p": 29, "the rest": 21}}, "structure": {"cell": {"a": 5.154, "c": 17.183}, "sites": [["K", "6c", 0, 0, 0.2103], ["Mg", "3a", 0, 0, 0], ["C", "6c", 0, 0, 0.404], ["O", "18h", 0.1443, 0.8557, 0.5947]], "relaxed_in": "r²SCAN", "starting_structure": "a calculated one from the Materials Project"}, "ground_state": {"method": "r²SCAN", "program": "our DFT code", "energy_above_hull_meV_per_atom": 0, "magnetic_order": "none"}, "notes_on_the_results": {"notes": ["The highest energy at which K 3p holds most of the states is −11.68 eV, and the next band begins 2.15 eV above that.", "The remaining notes are on the crystal's structure and ground state.", "The crystal's relaxation began in space group C2/m with 11 atoms in the primitive cell, and ended within 0.03 Å of the higher symmetry of space group R-3m."]}, "run_times": {"this_property": ["Our DFT code, r²SCAN single point with density of states (11 atoms, 7×7×7 k-mesh, 14×14×14 k-mesh for the density of states): 26 s on 16 vCPUs (AMD EPYC)."]}}